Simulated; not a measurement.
{"formula": "LaScMoO6", "space_group": "P312", "property": "orbital make-up of the electronic states", "method": {"name": "r²SCAN, with Löwdin's projections of the states", "program": "our DFT code", "known_error": "In our tests on 61 crystals, our DFT code and VASP agreed within 0.05 eV on a centre and 1 point on a share nine times in ten, but another choice of orbitals often changes a share by 10 to 60% of itself, and typically moves a centre by 0.1 eV, or by 0.3 for an early metal's d and 0.7 for a metal's p."}, "notes": ["Our DFT code projects the states on free atoms' orbitals, made orthogonal by Löwdin's method, and our own script averages over energy, so counts and shares are approximate.", "A shell's centre is the mean energy of the middle 80% of its filled states, over all its element's atoms, and its marks are the means around their 10% and 90% points. Its count includes its share of the bonds, so a formally empty shell has one too.", "What a shell has below the lowest energy that is counted, as in the 2s bands of N, O and F, is left out, so its count can be short.", "Energies are from the valence-band top, and states are counted down to −12 eV. A shell may have gaps between its marks, so its centre is a mean and needn't be a level. Weight in a distant band can pull a mark far out, and the centre too.", "The shares of the highest filled and the lowest empty state are means over any states that are degenerate with them. Those within 0.3 eV can differ, since a flatter band nearby can outweigh that state.", "The rest of the states lies in shells that aren't named, such as most elements' outer s, or in no orbital, as between the atoms. Most metals' empty p shells aren't projected on, so their neighbours' counts and shares take in part of that weight.", "The d shells of La and Sc are wide enough to take in part of the neighbours' states, so their weight in the filled states can be too high.", "The f shell of La is empty in the free atom, so its count is mixed in from other states, and its weight in the filled states depends much on the projection.", "The remaining notes are on the crystal's structure and ground state.", "The gap in r²SCAN is typically 20 to 30% too narrow, by our tests."], "structure": {"cell": {"a": 5.301, "c": 5.112}, "sites": [["La", "1a", 0, 0, 0], ["Sc", "1d", "1/3", "2/3", 0.5], ["Mo", "1f", "2/3", "1/3", 0.5], ["O", "6l", 0.3808, 0.0236, 0.7123]], "relaxed_in": "r²SCAN", "starting_structure": "a calculated one from the Alexandria database"}, "values": {"filled_shells": {"La 5d": {"electrons_per_atom": 1.0, "centre_eV": -2.48, "lower_mark_eV": -4.3, "upper_mark_eV": -0.7}, "La 4f": {"electrons_per_atom": 0.2, "centre_eV": -1.38, "lower_mark_eV": -3.5, "upper_mark_eV": -0.3}, "Sc 3d": {"electrons_per_atom": 1.2, "centre_eV": -2.32, "lower_mark_eV": -4.1, "upper_mark_eV": -0.8}, "Mo 4d": {"electrons_per_atom": 3.3, "centre_eV": -3.99, "lower_mark_eV": -4.4, "upper_mark_eV": -2.9}, "O 2p": {"electrons_per_atom": 4.8, "centre_eV": -1.79, "lower_mark_eV": -4.1, "upper_mark_eV": -0.4}}, "shares_within_0.3_eV_of_the_valence_band_top_percent": {"O 2p": 95, "La 5d": 1, "Sc 3d": 1, "La 4f": 1, "the rest": 2}, "shares_within_0.3_eV_of_the_conduction_band_bottom_percent": {"Mo 4d": 59, "O 2p": 26, "La 5d": 7, "Sc 3d": 3, "La 4f": 1, "the rest": 4}, "shares_of_the_highest_filled_state_percent": {"O 2p": 97, "La 4f": 1, "the rest": 2}, "shares_of_the_lowest_empty_state_percent": {"Mo 4d": 63, "O 2p": 19, "La 5d": 11, "Sc 3d": 2, "the rest": 4}}, "ground_state": {"method": "r²SCAN", "program": "our DFT code", "energy_above_hull_meV_per_atom": 66, "magnetic_order": "none"}, "run_times": {"this_property": ["Our DFT code, r²SCAN single point with density of states (9 atoms, 180 k-points, 1,584-point k-mesh for the density of states): 12 s on 16 vCPUs (AMD EPYC)."]}}